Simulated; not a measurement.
{"title": "A matched pair for the selective deposition of Ir: Ir(acac)₃, with SiMe₃(NMe₂) as the inhibitor, on Ru(0001) and on Si₃N₄", "precursor": "Ir(acac)₃ [tris(acetylacetonato)iridium]", "inhibitor": "SiMe₃(NMe₂) [(dimethylamino)trimethylsilane]", "co-reactant": "H₂ [hydrogen]", "series": ["Selective deposition: each precursor, after SiMe₃(NMe₂) [(dimethylamino)trimethylsilane], on two surfaces. The first is bare Ru(0001), and the second is amorphous Si₃N₄ with 4.3 NH₂ and 4.3 NH per nm²"], "method": "Plane-wave PAW DFT, on periodic slabs. Learned potentials quenched any glass and proposed the poses and paths, and r²SCAN+rVV10 refined the lowest, so it gives the structures, bond lengths and charges. The other functionals' energies are single points on those structures, with hybrids only where the slab has a gap. A lower pose or path may exist, and only a few sorts of first reaction were searched. On a layer those were up to three sorts at what is left of the surface, and one attack on the inhibitor.", "known_errors": "Such calculations failed our test of whether they predict a measured selectivity. A kinetic rule, which we fixed beforehand, turned their energies into a call of growth on one surface, on the other, or with no selectivity. It was right for 22 of 50 published cases (44%), where always saying “no selectivity” is right for 25. Of the 25 selective cases it got 6 and had 3 backwards, and it called 9 of the other 25 selective. Where all the functionals agreed it was right for 19 of 38. On 24 further cases it got 11, as does that same guess. This tests the slabs, the energies and that rule together, and says nothing of any one energy's accuracy. The simpler comparisons of rates that are given here weren't tested themselves, and neither they nor the methods' agreement should be read as a forecast of whether or where a film grows. Each surface is one small, ideal patch, which is taken to stay as it is. A rate is that of the most reactive site that was found, however scarce, so a face with few such sites can seem as reactive as one with many. Steps, grain boundaries, dirt, later reactions, the precursor's decomposition in the gas and the growth of nuclei are left out, so a ratio of first steps' rates isn't a film's selectivity. This method's transition states missed our check against measurements: r²SCAN+rVV10 put 18 of 19, mostly of small molecules on silicon and metals, lower against the gas than experiments do, and was off by 0.38 eV on average (76% of their mean size, or 3.7 decades in a rate at 250 °C), and rev-vdW-DF2 by 0.30 eV (59%). A second check judged r²SCAN+rVV10's mean errors by pass marks that we fixed beforehand. Its measurements are mostly of small molecules, and its desorptions mostly of weakly bound ones, near 200 K. The 55 free-energy barriers to desorption from metals were 22% off, mostly too high, which passes, but is no better than guessing one value for all (rev-vdW-DF2 was 30% off, mostly too low, and misses). Without Au and Ag r²SCAN+rVV10's error is 32%, which would miss. The 31 on bare oxides and graphite were 18% off, which passes (rev-vdW-DF2 was 29% off, and misses). The 20 prefactors of desorption were 1.5 decades off, mostly too high, which only just passes, but is no better than guessing one value for all. The 16 free-energy barriers to a first reaction on metals were 26% off, mostly too low, which misses (rev-vdW-DF2 was 26% off, mostly too low, and misses). The 14 free-energy barriers to a layer's decomposition on metals were 51% off, mostly too high, which misses, and is no better than guessing one value for all (rev-vdW-DF2 was 50% off, and misses). The worst was four times too high, in a perfect layer that left its fragments no free site, and 3 more layers gave no value. The 10 chances that a precursor reacts at a collision were 4.2 decades off, too high in 8, which misses, and is no better than guessing one value for all (rev-vdW-DF2 was 4.0 decades off, too high in 8, and misses). About half of those references are our estimates from the dose that saturates a face, whereas the calculation is for its best site. The 12 chances that H₂ or CH₄ reacts at a collision with a metal were 1.6 decades off, too high in 12, which passes (rev-vdW-DF2 was 1.0 decades off, too high in 10, and passes). The 43 full layers' densities were 27% off, which misses. On metals the outcome was right for 42 of 43 molecules that react on heating, and 18 of 27 that leave whole, which misses. Another 5 of its slowest cases hadn't ended. No rate was checked for a precursor of Mo, Ru or Hf, on a native oxide, or for any precursor on a layer. The Si₃N₄ slab isn't in its lowest form. The values here count from the slab as it was prepared, unless they say otherwise.", "definitions": "Energies are electronic ones, in eV, with no zero-point term. A binding energy, a top and a reaction energy count from the surface and the molecule apart, and are negative where they lie lower. A reaction's top is its highest saddle, or what stands in for one, and its products may lie higher still. Its barrier is that top above the whole molecule's bound state, as it's given. No barrier was searched between that state and the gas or a path's start, so the desorption barrier is taken as the binding's size. A reaction's values are those of the site where its path was followed, and its product may lie lower at another. A table of the fastest reaction's rates takes each method's own fastest at each temperature. But on a layer each reaction's way in from the gas was followed too, and gives the top where it's the harder step. A layer's loss counts from the intact layer, with any co-reactant apart. It's that of one of the better-held molecules, so a weaker one may go sooner, and the last ones later. A method that has no value for it is given r²SCAN+rVV10's in the fates. Those and the uptakes are a freshly dosed layer's, before any co-reactant. A star marks what is bound to the surface, and ·H a molecule or ligand that has taken up a hydrogen.", "rates": {"about": "Rates are by transition-state theory, from each named method's energies on r²SCAN+rVV10's structures, with a value for each temperature. The spread is the range of the methods' logarithms. rev-vdW-DF2 and optB88-vdW are close kin, so their agreement shows little. Gases are ideal, with their translation, rigid rotation, symmetry number and spin. Calculated vibrations are r²SCAN+rVV10's harmonic ones, of the whole molecule and of the surface's light atoms that it engages. A small imaginary one counts as real, and any under 50 cm⁻¹ is raised to that. Vibrations from the clean face are r²SCAN+rVV10's harmonic ones for the same sort of state without the inhibitor, so they leave out any entropy that crowding takes. Estimated vibrations come from a rule of ours, which turns a gas's rigid motions into soft vibrations and is fitted to calculated ones, so their prefactors are only typical ones. On 919 calculated states, most of them outside that fit, it misses the free energy's thermal part by 12% on average (about 13-fold in a rate at 280 °C), and by far more with bulky ligands, so it's shifted to match a like calculated state where there is one. Every site is taken to cover 0.2 nm², to match the calculated one, to ignore its neighbours and to trap each molecule that strikes it while it's empty. Desorption follows from that by detailed balance. “At once” marks a constant over kT/h, about 10¹³ s⁻¹, where this theory fails and no spread is given. A reaction's rate is how fast an unreacted site is converted for good, if that were its only reaction. A product can fall back until its by-product leaves, or until a further step uses it up, which is assumed to take a second. Only the time that a site spends unreacted is counted, so a rate can exceed that step's. A layer's group that leaves as a molecule counts as lost only once it's in the gas. An H atom that splits off an arriving molecule on a metal is assumed not to return. The rate includes the wait for a molecule, so it can't exceed the collisions, and methods that all reach that limit may still differ on the barrier. Tunnelling, other conformers and a weakly bound molecule's free gliding are left out, so the spread isn't the whole error. These are single steps on an ideal face, and not rates of growth.", "celsius": [150, 250, 350], "pressures_Pa": {"precursor": 10, "inhibitor": 100, "co-reactant": 100}}, "surfaces": {"Ru(0001)": {"is": "bare Ru(0001)", "work_function_eV": {"r²SCAN+rVV10": 5.14}}, "Si₃N₄": {"is": "amorphous Si₃N₄ with 4.3 NH₂ and 4.3 NH per nm²", "note": "This is one patch of 1.2 nm² of one glass, whose sites differ from each other and from other patches'. Its top has tetrahedra that share an edge, which may be unusually reactive.", "slab's_band_edges_from_the_vacuum_eV": {"r²SCAN+rVV10": {"highest_filled": -4.53, "lowest_empty": -0.76}, "HSE06-D3(BJ)": {"highest_filled": -5.15, "lowest_empty": -0.75}}}}, "precursor_on_the_clean_surfaces": {"Ru(0001)": {"cell": "1.57 nm², 100 atoms before the gas, 3×3 k-points and 570 eV", "doubts": ["Some of these results are doubtful; see the notes after them."], "whole_molecule": {"held_by": "2 bonds between its Ir and the face's Ru, 4 bonds between its O and the face's Ru and 3 bonds between its C and the face's Ru", "shortest_distances_Å": {"its Ir to the face's Ru": 2.57, "its O to the face's Ru": 2.08, "its C to the face's Ru": 2.2}, "its_most_stretched_bond": "Ir–O, by 108%", "bader_charge_of_the_bound_molecule_e": -1.2, "binding_energy_eV": {"r²SCAN+rVV10": -4.49, "rev-vdW-DF2": -3.48, "optB88-vdW": -3.34, "spread": "1.15 eV (26%)"}, "vibrations": "calculated", "desorption": {"log10_prefactor_per_second_at_250_C": 22.9, "log10_rate_constant_per_second": {"r²SCAN+rVV10": [-32.6, -21.9, -14.8], "rev-vdW-DF2": [-20.6, -12.3, -6.6], "optB88-vdW": [-18.9, -10.9, -5.5], "spread": [13.7, 11.0, 9.3]}}}, "fastest_reaction_by_r²SCAN+rVV10_at_250_C": {"equation": "Ir(acac)₃ → C₁₅H₂₀IrO₆* + H*, by C–H scission", "doubts": ["Some of these results are doubtful; see the notes after them."], "sort": "scission of one of its C–H bonds", "lengths_at_its_top_Å": {"C–H, parting": 1.41}, "bader_charge_of_the_gas's_atoms_at_its_end_e": -1.47, "vibrations": "calculated", "log10_prefactor_per_second_at_250_C": 13.2, "notes_on_the_results": {"doubts": ["By r²SCAN+rVV10 at 250 °C its H could return within a second, so its rate holds only if that H is carried off.", "Its reaction energy is that of a lower form of the product, to which no way was calculated."]}}, "other_reactions": [{"equation": "Ir(acac)₃ → Ir(acac)₂* + acac*", "no_result": "DFT followed it, but its top, its product or its rate was unsound, so its values are left out. As calculated it wasn't clearly faster than those that are given, though it might be."}], "notes_on_the_results": {"doubts": ["The bound molecule comes within 2.8 Å of its periodic image, so its energy includes that contact.", "The bound molecule has a bond far longer than in the gas (Ir–O, by 108%), so it's only loosely called whole. Its binding, and the barriers that count from it, are those of a molecule that has already opened or partly come apart."]}}, "Si₃N₄": {"cell": "2.33 nm², 210 atoms before the gas, 1×1 k-points and 570 eV", "whole_molecule": {"held_by": "2 hydrogen bonds between its O and the face's H", "shortest_distances_Å": {"its O to the face's H": 2.24}, "bader_charge_of_the_bound_molecule_e": -0.04, "binding_energy_eV": {"r²SCAN+rVV10": -1.07, "rev-vdW-DF2": -0.89, "optB88-vdW": -1.22, "HSE06-D3(BJ)": -1.24, "ωB97M-V": -1.18, "spread": "0.35 eV (33%)"}, "vibrations": "calculated", "desorption": {"log10_prefactor_per_second_at_250_C": 19.2, "log10_rate_constant_per_second": {"r²SCAN+rVV10": [7.7, 10.0, 11.4], "rev-vdW-DF2": [9.9, 11.7, 12.9], "optB88-vdW": [5.9, 8.5, 10.2], "HSE06-D3(BJ)": [5.8, 8.4, 10.1], "ωB97M-V": [6.4, 8.9, 10.5], "spread": [4.1, 3.3, 2.8]}}}, "fastest_reaction_by_r²SCAN+rVV10_at_250_C": {"equation": "N–H* + Ir(acac)₃ → N–Ir(acac)₂* + Hacac", "sort": "exchange of its acac with the face's N–H", "lengths_at_its_top_Å": {"N–H, parting": 1.01, "H–O, forming": 3.17, "Ir–N, forming": 2.8}, "reaction_energy_with_the_by_product_in_the_gas_eV": {"r²SCAN+rVV10": 1.17, "rev-vdW-DF2": 1.07, "optB88-vdW": 0.9, "HSE06-D3(BJ)": 0.95, "ωB97M-V": 1.13, "spread": "0.27 eV (23%)"}, "desorption_barrier_of_the_by_product_eV": {"r²SCAN+rVV10": 1.41, "rev-vdW-DF2": 1.18, "optB88-vdW": 1.36, "HSE06-D3(BJ)": 1.34, "ωB97M-V": 1.5, "spread": "0.32 eV (23%)"}, "vibrations": "calculated", "log10_prefactor_per_second_at_250_C": 12.1}}}, "inhibitor_on_the_clean_surfaces": {"Ru(0001)": {"cell": "1.01 nm², 64 atoms before the gas, 3×3 k-points and 510 eV", "whole_molecule": {"held_by": "1 bond between its N and the face's Ru", "shortest_distances_Å": {"its N to the face's Ru": 2.35}, "its_most_stretched_bond": "Si–N, by 5%", "bader_charge_of_the_bound_molecule_e": 0.03, "binding_energy_eV": {"r²SCAN+rVV10": -1.45, "rev-vdW-DF2": -1.1, "optB88-vdW": -1.15, "spread": "0.35 eV (24%)"}, "vibrations": "calculated", "desorption": {"log10_prefactor_per_second_at_250_C": 18.7, "log10_rate_constant_per_second": {"r²SCAN+rVV10": [1.7, 5.0, 7.2], "rev-vdW-DF2": [5.9, 8.4, 10.0], "optB88-vdW": [5.3, 7.9, 9.6], "spread": [4.2, 3.4, 2.8]}}}, "fastest_reaction_by_r²SCAN+rVV10_at_250_C": {"equation": "SiMe₃(NMe₂) → C₅H₁₄NSi* + H*, by C–H scission", "doubts": ["Some of these results are doubtful; see the notes after them."], "sort": "scission of one of its C–H bonds", "lengths_at_its_top_Å": {"C–H, parting": 1.45}, "bader_charge_of_the_gas's_atoms_at_its_end_e": -0.6, "reaction_energy_eV": {"r²SCAN+rVV10": -2.25, "rev-vdW-DF2": -1.81, "optB88-vdW": -1.68, "spread": "0.57 eV (25%)"}, "vibrations": "calculated", "log10_prefactor_per_second_at_250_C": 12.0, "notes_on_the_results": {"doubts": ["Its reaction energy is that of a lower form of the product, to which no way was calculated."]}}, "log10_rate_of_the_fastest_reaction_per_site_per_second": {"r²SCAN+rVV10": [5.4, 5.3, 5.3], "rev-vdW-DF2": [5.4, 5.3, 5.1], "optB88-vdW": [5.4, 5.2, 4.7], "spread": [0.0, 0.1, 0.6]}, "other_reactions": [{"equation": "SiMe₃(NMe₂) → SiMe₃* + NMe₂*", "doubts": ["Some of these results are doubtful; see the notes after them."], "r²SCAN+rVV10": {"reaction_energy_eV": -2.14}, "notes_on_the_results": {"doubts": ["No path was found.", "On its path the molecule comes near its periodic image, so the values include that contact.", "Its reaction energy is that of a lower form of the product, to which no way was calculated."]}}]}, "Si₃N₄": {"whole_molecule": {"held_by": "1 hydrogen bond between its N and the face's H", "shortest_distances_Å": {"its N to the face's H": 2.12}, "bader_charge_of_the_bound_molecule_e": 0.01, "binding_energy_eV": {"r²SCAN+rVV10": -0.71, "rev-vdW-DF2": -0.63, "optB88-vdW": -0.85, "HSE06-D3(BJ)": -0.76, "ωB97M-V": -0.79, "spread": "0.22 eV (31%)"}, "vibrations": "calculated", "desorption": {"log10_prefactor_per_second_at_250_C": 17.7, "log10_rate_constant_per_second": {"r²SCAN+rVV10": [10.6, 12.0, 12.9], "rev-vdW-DF2": [11.5, 12.8, "at once"], "optB88-vdW": [9.0, 10.7, 11.8], "HSE06-D3(BJ)": [10.0, 11.5, 12.5], "ωB97M-V": [9.7, 11.3, 12.3], "spread": [2.5, 2.1, null]}}}, "fastest_reaction_by_r²SCAN+rVV10_at_250_C": {"equation": "N–H* + SiMe₃(NMe₂) → N–SiMe₃* + HNMe₂", "sort": "exchange of its NMe₂ with the face's N–H", "lengths_at_its_top_Å": {"N–H, parting": 1.58, "H–N, forming": 1.1, "Si–N, forming": 2.41}, "barrier_eV": {"r²SCAN+rVV10": 1.38, "rev-vdW-DF2": 1.32, "optB88-vdW": 1.37, "HSE06-D3(BJ)": 1.37, "ωB97M-V": 1.45, "spread": "0.13 eV (9%)"}, "reaction_energy_with_the_by_product_in_the_gas_eV": {"r²SCAN+rVV10": -0.42, "rev-vdW-DF2": -0.34, "optB88-vdW": -0.43, "HSE06-D3(BJ)": -0.54, "ωB97M-V": -0.44, "spread": "0.20 eV (48%)"}, "desorption_barrier_of_the_by_product_eV": {"r²SCAN+rVV10": 0.5, "rev-vdW-DF2": 0.45, "optB88-vdW": 0.59, "HSE06-D3(BJ)": 0.53, "ωB97M-V": 0.55, "spread": "0.14 eV (28%)"}, "vibrations": "calculated", "log10_prefactor_per_second_at_250_C": 11.4}, "log10_rate_of_the_fastest_reaction_per_site_per_second": {"r²SCAN+rVV10": [-9.9, -8.2, -7.1], "rev-vdW-DF2": [-10.1, -8.4, -7.2], "optB88-vdW": [-8.0, -6.8, -5.9], "HSE06-D3(BJ)": [-9.2, -7.7, -6.6], "ωB97M-V": [-9.8, -8.1, -7.0], "spread": [2.1, 1.6, 1.3]}}}, "inhibitor_layers": {"Ru(0001)": {"form": "a layer of SiC₅H₁₄N from SiMe₃(NMe₂), held by C–Ru and N–Ru bonds (SiMe₃(NMe₂) → SiC₅H₁₄N* + ½ H₂)", "molecules_in_the_cell": 3, "molecules_per_nm2": 1.9, "height_Å": 5.4, "bonds_to_the_face": {"C–Ru": {"for_each_molecule": 3.0, "mean_Å": 2.33}, "N–Ru": {"for_each_molecule": 1.0, "mean_Å": 2.34}}, "share_of_the_face_hidden_from_above": 0.8, "widest_opening_from_above_Å": 1.8, "widest_opening_with_one_missing_Å": 7.6, "energy_of_adding_the_first_eV": {"r²SCAN+rVV10": -1.65, "rev-vdW-DF2": -1.35, "optB88-vdW": -1.29, "spread": "0.36 eV (22%)"}, "loss_by_heat": {"equation": "C₅H₁₄NSi* → CH₂* + C₄H₁₂NSi*", "doubts": ["Only the scission of one of each molecule's Si–C bonds was searched. Its other bonds may part far sooner.", "Some of these results are doubtful; see the notes after them."], "reaction_energy_eV": {"r²SCAN+rVV10": -0.73, "rev-vdW-DF2": -0.68, "optB88-vdW": -0.59, "spread": "0.14 eV (19%)"}, "vibrations": "calculated and estimated", "log10_rate_of_crossing_its_top_per_molecule_per_second": {"r²SCAN+rVV10": [10.1, 10.6, 11.0], "rev-vdW-DF2": [10.3, 10.8, 11.1], "optB88-vdW": [9.4, 10.1, 10.5], "spread": [0.9, 0.7, 0.6]}, "notes_on_the_results": {"doubts": ["By r²SCAN+rVV10 at 250 °C its product mostly falls back, so its rate of crossing is an upper limit on its decomposing by this path.", "Another proposed path, which might be lower, came to nothing in DFT.", "In C₅H₁₄NSi* → CH₂* + C₄H₁₂NSi* nothing was followed to the gas. Its products were reached by no joined path, and may still lie far above their lowest places. So the molecule may decompose nearly as fast as it crosses that top.", "Its reaction energy is that of a lower form of the product, to which no way was calculated."]}}, "loss_by_H₂": {"equation": "C₅H₁₄NSi* + H₂ → SiMe₃(NMe₂) + H*", "doubts": ["Some of these results are doubtful; see the notes after them."], "reaction_energy_with_the_by_product_in_the_gas_eV": {"r²SCAN+rVV10": 0.61, "rev-vdW-DF2": 0.45, "optB88-vdW": 0.54, "spread": "0.16 eV (26%)"}, "vibrations": "calculated", "log10_rate_per_molecule_per_second": {"r²SCAN+rVV10": [-1.6, 2.5, 4.5], "rev-vdW-DF2": [1.6, 3.6, 3.9], "optB88-vdW": [2.0, 3.4, 3.5], "spread": [3.6, 1.1, 1.0]}, "notes_on_the_results": {"doubts": ["Its path passes through a minimum at -1.14 eV in r²SCAN+rVV10, and its rate includes the wait there, with another state's vibrations standing in for that minimum's.", "This is of H₂'s binding. The face has rearranged under the bound molecule, in that 2 of its Ru–C and 1 of its Ru–H bonds parted. The binding includes that, and no barrier to it was searched for.", "This is of H₂'s binding. The bound molecule has a bond far longer than in the gas (H–H, by 31%), so it's only loosely called whole.", "The layer is crowded, in that its weakest molecule gains 0.4 eV less than a lone one in r²SCAN+rVV10. Any one molecule's loss can relieve that, so a fast loss may only thin the layer."]}}}, "Si₃N₄": {"no_layer": "No layer was built, since by r²SCAN+rVV10 the whole molecule leaves within a second even at 100 °C, and no reaction that was found would leave a lasting product within an hour at 1 kPa and up to 400 °C."}}, "precursor_on_a_layer_with_one_molecule_missing": {"Ru(0001)": {"note": "These take the layer as given, though r²SCAN+rVV10 doesn't show it to stay at 150 or 250 or 350 °C.", "cell": "1.57 nm², with 142 atoms in the slab and its layer, 2×2 k-points and a cutoff of 570 eV", "not_searched": ["No further reaction was searched, since in the learned potential the precursor reacts freely with the face itself."], "whole_molecule": {"held_by": "bonding of its C to the face's Ru, bonding of its H to the face's Ru and bonding of its O to the face's Ru", "shortest_distances_Å": {"its H to the face's Ru": 1.85, "its C to the face's Ru": 2.16}, "height_of_its_Ir_above_the_undisturbed_layer's_highest_heavy_atom_Å": -0.7, "bader_charge_of_the_bound_molecule_e": -0.7, "binding_energy_eV": {"r²SCAN+rVV10": -1.45, "rev-vdW-DF2": -0.81, "optB88-vdW": -1.04, "spread": "0.64 eV (44%)"}, "vibrations": "estimated", "desorption": {"log10_prefactor_per_second_at_250_C": 22.8, "log10_rate_constant_per_second": {"r²SCAN+rVV10": [3.1, 6.9, 9.4], "rev-vdW-DF2": [10.8, "at once", "at once"], "optB88-vdW": [8.1, 10.9, 12.8], "spread": [7.7, null, null]}}}, "fastest_reaction_by_r²SCAN+rVV10_at_250_C": {"equation": "Ir(acac)₃ → C₁₅H₂₀IrO₆* + H*, by C–H scission", "doubts": ["Some of these results are doubtful; see the notes after them."], "sort": "scission of one of its C–H bonds", "lengths_at_its_top_Å": {"C–H, parting": 1.43}, "reaction_energy_eV": {"r²SCAN+rVV10": -1.78, "rev-vdW-DF2": -1.15, "optB88-vdW": -1.41, "spread": "0.63 eV (35%)"}, "vibrations": "from the clean face and estimated", "log10_prefactor_per_second_at_250_C": 13.1, "notes_on_the_results": {"doubts": ["By r²SCAN+rVV10 at 250 °C its H could return within a second, so its rate holds only if that H is carried off."]}}, "log10_rate_of_the_fastest_reaction_per_site_per_second": {"r²SCAN+rVV10": [4.1, 4.0, 4.0], "rev-vdW-DF2": [4.1, 3.5, 2.1], "optB88-vdW": [4.1, 4.0, 3.5], "spread": [0.0, 0.5, 1.9]}}}, "comparison": {"about": "These are calculated steps on ideal slabs, and no forecast of whether or where a film grows, even where the methods agree. A rule that we built on such steps called 22 of 50 published cases of selective deposition rightly (44%), where always saying “no selectivity” gets 25. What follows comes from the same states as the rates above. The precursor's uptake is how often an empty site gains it for at least a second. Where the bound molecule stays that long, every collision is assumed to count, less any that a calculated saddle before that state turns back. Otherwise it's the collisions times the chance of its likeliest reaction that leaves its central atom there. It has a range where a product can fall back or carry that atom off, or where the whole molecule, if it ignored its neighbours, would fill most sites but leaves within a second, as the further step that uses that state up takes a second or no time. Where r²SCAN+rVV10 has a by-product leave within that second, its calculated exit is the further step, and gives no range. By our own criterion the inhibitor stays where a lone molecule takes the layer's form within 100 s at 100 Pa, and then can't return to the gas within a second. A form that loses an H to a metal, or an acidic one to a bare metallic nitride's N or a metal's adsorbed O (whose hop to the metal is assumed), stays instead unless it's over 0.2 eV uphill in free energy, with that H adsorbed or gone as H₂ at 0.1 Pa, and always where we lack the H's energy. The layer is then taken to be complete, unless heat removes one of its molecules, or takes one over the top of a scission on a metal (other than a β hydrogen's), within a second, which may only thin it, and the precursor then has no rate. Nor has it where a form that wouldn't last crosses such a top, or loses one of two fragments other than H, sooner than it returns to the gas. Otherwise, where no form stays the surface is taken to be clean, though a few molecules may still break there, and where only another form does, whose layer wasn't calculated, the precursor has no rate. A layer is full by our own cut-off on what a further molecule gains, and a missing molecule's site is as it was before the inhibitor came. Further bonds, cross-links and reactions of a molecule's leftover ligands are left out, and only a few sorts of loss were searched. A form that has given off a by-product is assumed not to return, though on a hydroxylated oxide it might, by taking a neighbouring OH's proton.", "the_inhibitor's_fate": {"Ru(0001)": {"note": "These leave out a possible way of decomposing, which wasn't searched.", "r²SCAN+rVV10": ["thins or decomposes", "thins or decomposes", "thins or decomposes"], "rev-vdW-DF2": ["thins or decomposes", "thins or decomposes", "thins or decomposes"], "optB88-vdW": ["thins or decomposes", "thins or decomposes", "thins or decomposes"]}, "Si₃N₄": {"r²SCAN+rVV10": ["reacts too slowly to stay", "reacts too slowly to stay", "reacts too slowly to stay"], "rev-vdW-DF2": ["reacts too slowly to stay", "reacts too slowly to stay", "reacts too slowly to stay"], "optB88-vdW": ["reacts too slowly to stay", "reacts too slowly to stay", "reacts too slowly to stay"], "HSE06-D3(BJ)": ["reacts too slowly to stay", "reacts too slowly to stay", "reacts too slowly to stay"], "ωB97M-V": ["reacts too slowly to stay", "reacts too slowly to stay", "reacts too slowly to stay"]}}, "log10_of_the_precursor's_uptake_on_Ru(0001)_over_that_on_Si₃N₄": {"without the inhibitor": {"r²SCAN+rVV10": [16.5, 14.7, 13.5], "rev-vdW-DF2": [18.0, 15.9, 14.5], "optB88-vdW": [13.7, 12.5, 11.6], "spread": [4.3, 3.4, 2.9]}}, "at_250_C": {"the inhibitor": "By r²SCAN+rVV10, on Ru(0001) the inhibitor thins or decomposes, and on Si₃N₄ it reacts too slowly to stay. On Ru(0001) heat breaks up a better-held molecule of the layer in very roughly 10^-11 s (C₅H₁₄NSi* → CH₂* + C₄H₁₂NSi*, -0.7 eV), though its fragments may rejoin. What that leaves can differ from the calculated gap. On Ru(0001) H₂ removes a better-held molecule of the layer in about 10^-3 s (C₅H₁₄NSi* + H₂ → SiMe₃(NMe₂) + H*, +0.6 eV), which may only thin it, as it's crowded. What that leaves can differ from the calculated gap.", "without the inhibitor": "By r²SCAN+rVV10, on Ru(0001) the precursor binds by 4.5 eV and stays, and is assumed to be taken up at every collision, which is an upper limit, as any barrier on its way in is left out. On Ru(0001) its bound state already has a bond far longer than in the gas, and so is partly reacted. On Si₃N₄ the precursor is taken up by reacting (N–H* + Ir(acac)₃ → N–Ir(acac)₂* + Hacac), at under 10^-10 s⁻¹. Its calculated uptake is at least tenfold faster on Ru(0001) by all 3 methods."}}, "run_times": {"about": "Measured hours of all the calculations that this pair draws on, most of which other records share. A card is a GPU.", "programs": ["dft", "dft", "PET-MAD-S 1.6.0", "dft-python", "simple-dftd3 1.7"], "r²SCAN+rVV10": {"core_hours": 3499.04}, "rev-vdW-DF2": {"core_hours": 274.93}, "optB88-vdW": {"core_hours": 485.34}, "HSE06-D3(BJ)": {"core_hours": 19.84, "card_hours": 0.03}, "ωB97M-V": {"core_hours": 236.61, "card_hours": 0.06}, "searches, and other runs": {"core_hours": 908.63, "card_hours": 0.21}}}